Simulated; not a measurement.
{"formula": "Cu2AgAl2", "space_group": "P4/mbm", "property": "plasma frequency and Fermi velocity", "method": {"name": "r²SCAN", "program": "The DFT code and BoltzTraP2 26.3.1", "known_error": "In our tests on 28 metals, its plasma frequencies missed the measured ones by 13% in the median and were mostly too high, most of all in the magnets Fe and FeSn, at 1.7 and 2.6 times the measured."}, "notes": ["BoltzTraP2 interpolated the bands from 924 irreducible k-points. The sums over the Fermi surface are at 300 K, without spin–orbit coupling. The plasma frequency is Drude's, unscreened. All electrons are taken to have one mean free path λ, which isn't calculated. Correlations that make electrons heavier are left out."], "structure": {"cell": {"a": 7.188, "c": 2.744}, "sites": [["Cu", "4g", 0.1233, 0.6233, 0], ["Ag", "2a", 0, 0, 0], ["Al", "4h", 0.3273, 0.8273, 0.5]], "relaxed_in": "r²SCAN", "starting_structure": "a calculated one from the Alexandria database"}, "values": {"plasma_frequency_eV": 5.61, "rms_fermi_velocity_1e5_m_per_s": 9.08, "resistivity_times_mean_free_path_1e-16_ohm_m2": 15.2, "lowest_plasma_frequency_eV": 5.36, "highest_plasma_frequency_eV": 6.07, "resistivity_times_mean_free_path_along_best_axis_1e-16_ohm_m2": 13.8, "resistivity_times_mean_free_path_along_worst_axis_1e-16_ohm_m2": 16.1}, "ground_state": {"method": "r²SCAN", "program": "dft", "energy_above_hull_meV_per_atom": 100, "magnetic_order": "none"}, "notes_on_the_results": {"notes": ["The plasma frequency is 5.36 eV in the ab plane and 6.07 along c, with a root mean square of 5.61. On their own k-mesh, these sums have 0.21 states per eV and atom at the Fermi level.", "The resistivity times λ is 16.1 × 10⁻¹⁶ Ω m² in the ab plane and 13.8 along c, with a harmonic mean of 15.2."]}, "run_times": {"this_property": ["r²SCAN single point with band energies (10 atoms, 350 k-points, bands at 66 k-points): 20 s on 4 vCPUs (Intel Xeon).", "r²SCAN single point with band energies, 6 runs (10 atoms, 350 k-points): from 8 s (bands at 360 k-points) to 33 s (bands at 924 k-points) on 16 vCPUs (Intel Xeon), summing to 86 s.", "BoltzTraP2, band interpolation and Boltzmann transport, 4 runs (10 atoms, 6 bands): from 11 s (66 irreducible k-points) to 13 s (360 irreducible k-points) on 4 vCPUs (AMD EPYC), summing to 46 s.", "Together these used 27 vCPU-minutes."]}}